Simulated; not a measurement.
{"film": "amorphous InGaZnO₄ (cooled at 270 K/ps)", "defect": "one added H", "method": "Plane-wave PAW DFT in VASP 6.6.1, with the potentials In_d, Ga_d_GW, Zn, O and H, at 450 eV, in a periodic amorphous cell of about 72 metal atoms, made self-consistent at the one k-point (¼, ¼, ¼). Each run begins with a rough one in PBEsol, which in a charged cell gives a BRMIX warning, as it starts from neutral atoms. Every run is a single point at a structure that r²SCAN relaxed in our DFT code, in a cell that a learned potential had quenched. A defect's structure is a minimum from a search about one site. It needn't be the lowest there, nor its charge the stable one. The cell has one defect for about 100 O, and a uniform background cancels any charge. Its O are matched to the perfect film's by the least movement, which also names any vacant site, and a distance from the defect is from the nearest of that site and its H. r²SCAN and LAK are meta-GGAs, and HSE06 is a screened hybrid. A quadrupole coupling, as NMR sees it, is C_Q = eQV_zz/h, where V_zz is the largest principal value in size of the electric field gradient at the nucleus, with the atoms at rest and no spin. η is that tensor's asymmetry, from 0 to 1, and near 1 the sign of C_Q means little. Q is 2.85783 for ²H, −25.58 for ¹⁷O, 772 for ¹¹⁵In, 107 for ⁷¹Ga and 122 for ⁶⁷Zn, in mb (Pyykkö, Mol. Phys. 116, 1328, 2018), the last good to 8%. The cores are frozen, so their polarisation is left out. The atoms described are any H, any hydroxyl's O, the nearest metal to any H on metal and, where electrons are trapped, the nearby metal or pair of metals whose spheres gain most s electrons in r²SCAN. Beside an H, those must also match the metals that hold the electrons in our DFT code. If that leaves no O or no metal, the most changed one is added, which is that within 4 Å whose 1s level the defect moves most, up or down. In, Ga and Zn count as bonded to O within 2.65, 2.35 and 2.5 Å, and to H within 2.45, 2.2 and 2.25, and H to O within 1.3.", "film's_making": "The film is modelled by 8 cubic, periodic and stoichiometric cells of 168 atoms, with no surface and no hydrogen of their own. A learned potential cooled each from a melt, at 270 K/ps from 1,900 to 700 K, at no pressure. r²SCAN relaxed the cells to zero pressure, though a cube keeps a shear stress of about 1 GPa, and aged them: it put a vacancy (neutral, and +2) or a proton at each O, or a hydride beside each metal atom, relaxed, undid that and relaxed again, and kept any form that was over 0.04 eV lower with no O–O or metal–metal bond. A wider search can still find lower ones. A sputtered or ALD film isn't made so, and its structure may differ.", "known_errors": "Against PySCF's r²SCAN with all electrons in 11 small molecules, the gradients at In, Ga and Zn were on average 10 to 12% too small with the usual potentials, and 2 to 4% with semicore ones, which free the next s and p shells. With either they were about 4% too small at O, and 3% too large at H. In four cells of amorphous InGaZnO₄, semicore potentials raised In's by 10%, Ga's by 9% and Zn's by 4%. No value here is corrected for that. In five defects' cells with the usual potentials, a cutoff of 600 eV or four k-points moved an element's in r²SCAN by under 1% on average. No larger cell was tried, and no second code has repeated a film.", "lab_check": "Against seven measured couplings of Zn, Ga and O in crystalline oxides and hydroxides, r²SCAN's median miss was 20%, which misses our bar of 15%, LAK's 20% and HSE06's 18%. r²SCAN's were 20 to 26% too small at three Ga, 43% at the one Zn, and up to 17% too large at three O. With semicore potentials, which we tried afterwards, its median miss was 18%. We found none at In or H, or in a film.", "series": "Quadrupole couplings: added H atoms in amorphous InGaZnO₄ (cooled at 270 K/ps)", "cell": {"name": "cell 7, site 145", "atoms_with_no_defect": "In24 Ga24 Zn24 O96", "side_Å": 12.9, "film's_density_g/cm³": 5.75}, "charge": "+1", "hydrogen_is": "a hydroxyl", "atoms_within_4_Å_of_the_defect_or_described_below,_by_their_numbers_in_this_cell,_xyz_in_Å": "H 168: 0.00 0.00 0.00; O 145: 0.23 0.93 0.16; O 89: -1.01 -1.64 -1.06; O 158: 0.79 -0.09 -2.28; O 120: 1.73 -1.94 0.05; Ga 26: 0.91 -1.89 -1.59; Zn 63: 1.24 1.72 -1.60; In 6: 1.35 1.29 1.93; In 9: -1.51 2.54 0.27; O 109: -2.80 1.03 -0.42; In 10: -2.29 -0.27 -1.98; O 95: -0.71 -1.52 2.82; Ga 31: 3.27 -1.05 0.43; O 138: 2.85 -0.20 2.03; O 98: 0.30 3.15 1.56; O 166: 0.00 3.39 -1.08; O 124: -0.04 1.17 3.43; O 74: 3.57 0.15 -0.91; In 12: -1.46 -3.47 -0.13; Zn 56: -2.60 -1.60 2.44", "about_this_form": ["The film doesn't go back once this defect is undone, so its changes include a lasting rearrangement."], "nuclei": [{"nucleus": "²H of atom 168", "is": "a hydroxyl's H", "neighbours_(and_how_many_O_each_metal_has)": "nearest O at 0.973 and 2.20 Å; its O has In at 2.12 Å (5 O), Zn at 2.17 Å (5 O), In at 2.37 Å (6 O)", "C_Q_MHz": {"r²SCAN": 0.273, "LAK": 0.273, "HSE06": 0.274}, "η": {"r²SCAN": 0.02, "LAK": 0.01, "HSE06": 0.02}}, {"nucleus": "¹⁷O of atom 145", "is": "a hydroxyl's O", "neighbours_(and_how_many_O_each_metal_has)": "In at 2.12 Å (5 O), Zn at 2.17 Å (5 O), In at 2.37 Å (6 O); H at 0.973 Å", "from_the_defect_Å": 0.97, "in_the_perfect_film": "Ga at 1.88 Å (4 O), In at 2.08 Å (5 O), Zn at 2.28 Å (5 O), In at 2.36 Å (6 O)", "moved_from_there_Å": 0.13, "in_the_perfect_film_in_r²SCAN": {"C_Q_MHz": 2.74, "η": 0.37}, "C_Q_MHz": {"r²SCAN": -5.48, "LAK": -5.69, "HSE06": -5.54}, "η": {"r²SCAN": 0.55, "LAK": 0.49, "HSE06": 0.57}}, {"nucleus": "¹¹⁵In of atom 12", "is": "the most changed metal within 4 Å", "neighbours": "O at 2.07, 2.10, 2.10, 2.16 and 2.44 Å; nearest metal In at 3.13 Å", "from_the_defect_Å": 3.77, "in_the_perfect_film": "O at 2.08, 2.10, 2.16, 2.18 and 2.38 Å; nearest metal In at 3.11 Å", "moved_from_there_Å": 0.16, "in_the_perfect_film_in_r²SCAN": {"C_Q_MHz": 222, "η": 0.89}, "C_Q_MHz": {"r²SCAN": 88, "LAK": 87, "HSE06": 93}, "η": {"r²SCAN": 0.5, "LAK": 0.51, "HSE06": 0.48}}], "other_atoms_within_4_Å": {"columns": "the atom (and its neighbours), its distance from the defect in Å, C_Q in MHz in the perfect film in r²SCAN, the same here in r²SCAN, LAK and HSE06, and η here in r²SCAN", "rows": ["O 89 (In2Ga) 2.20 5.58 4.71 4.31 4.95 0.45", "O 158 (Ga2Zn) 2.41 4.55 5.03 4.81 5.18 0.33", "O 120 (Ga2Zn) 2.59 5.65 4.96 4.61 5.14 0.69", "Ga 26 (5 O, was 4 O) 2.63 14.4 7.4 7.5 7.7 0.61", "Zn 63 (5 O) 2.65 -15.4 16.6 17.0 16.7 0.85", "In 6 (5 O) 2.68 186 155 153 163 0.84", "In 9 (6 O) 2.97 143 134 133 142 0.69", "O 109 (In2Ga) 3.02 6.02 6.04 5.53 6.33 0.23", "In 10 (4 O) 3.04 189 129 127 138 0.96", "O 95 (InGaZn) 3.29 3.44 3.40 3.17 3.56 0.17", "Ga 31 (4 O) 3.47 12.0 9.5 9.4 10.0 0.72", "O 138 (In2Ga, was In2GaZn) 3.51 3.50 4.15 3.91 4.36 0.23", "O 98 (In3Ga) 3.53 -2.65 -2.89 -2.71 -3.00 0.44", "O 166 (InGa2Zn) 3.56 -2.03 2.03 1.91 2.16 0.92", "O 124 (In2Ga) 3.62 5.67 5.68 5.23 5.96 0.23", "O 74 (Ga2Zn) 3.69 4.66 4.58 4.28 4.77 0.39", "Zn 56 (4 O) 3.90 24.4 23.5 23.8 23.9 0.74"]}, "run_times": ["r²SCAN ground state, with core levels and field gradients, in VASP, 2 runs (168 to 169 atoms): 645 to 680 s each on 16 vCPUs (AMD EPYC).", "LAK ground state, with core levels and field gradients, in VASP (169 atoms): 651 s on 16 vCPUs (Intel Xeon).", "HSE06 ground state, with core levels and field gradients, in VASP (169 atoms): 3,723 s on 16 vCPUs (AMD EPYC)."]}